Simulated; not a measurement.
{"conductor": "Mo (bcc)", "space_group": "Im-3m (229)", "shape": "a free-standing (110) film", "atoms_in_the_bare_cut's_repeat": "Mo8", "cover_on_the_upper_face": "H", "nominal_thickness_nm_at_r²SCAN's_lattice": 1.78, "series": ["The (110) films of Mo (bcc), with H on the upper face", "Covers on the 1.78 nm (110) film of Mo (bcc)"], "about": "The ballistic conductance counts the channels that are open along the current, with the atoms at rest. It's the most that this perfect periodic structure could pass, with ideal contacts, and isn't a resistivity: a real line conducts far less once it's longer than a mean free path, and roughness can scatter its surface's states most.", "method": "Plane-wave PAW DFT in VASP, in r²SCAN, PBEsol and RPBE, at 450 eV, with the datasets H and Mo_pv, about 13 Å of vacuum and no dipole correction. The structure is r²SCAN's, and in PBEsol and RPBE it's scaled evenly to that method's own bulk volume, without being relaxed again. The self-consistent run, which gives the work function, has a Gaussian smearing of 0.06 eV, and k-points that span 60 Å or more. In its fixed potential we took the bands and their slopes at 165 k-points in r²SCAN. Our own script then continued each level linearly across its cell of that mesh, found the chemical potential at 300 K, and averaged the number of open channels over the electrons' energies. The bulk's values are calculated likewise, along the same direction. The nominal thickness is that of a layer that holds the conductor's atoms at the bulk's mean volume for an atom. The adsorption energy is over the bare film and half of a molecule of H2, at 0 K and with no zero-point energy, so a negative one binds. 1 fΩ m² is 10⁻¹⁵ Ω m², and one quantum is 77.5 µS.", "structure_found_by": "It's a flat cut through the crystal. It keeps r²SCAN's bulk lattice along its plane, in the shortest repeat. PBEsol relaxed all its atoms, both as cut and from a shaken start with no symmetry. The shaken one ended no lower, to within 5 meV, so r²SCAN then relaxed the other. Longer repeats and other packings weren't searched, so it needn't be the lowest form, and a real film might reconstruct or break up. One H atom in each 2 of those repeats was then set on the upper face at 6 places in turn, and the whole film was shaken and relaxed in PBEsol. Those ended up to 0.00 eV apart, and r²SCAN relaxed the lowest, in any symmetry that it nearly had and that cost it no energy. Other coverages, other orders and starts beneath the face weren't tried. The cover has one atom in every 2 repeats of the bare film, or 7.1 per nm². It's perfectly ordered, so it changes the bands but scatters nothing. Its atoms lie 3.2 Å apart, in rows that are 4.5 Å apart and run at 55° to [1-1-1] and 0° to [001]. r²SCAN's relaxation has 0.1 eV of smearing, and k-points that span 40 Å or more. With those it also tried a start with parallel moments and one with mixed signs. No moment of 0.1 μB stayed that lowers the cell by 3 meV, so the final runs start with no spin.", "tests": "Our sums gave free electrons' exact conductance within 1% in one, two and three dimensions, but they can miscount at a node or a small gap, usually upwards, unless the mesh there is very fine. Several metals' bulk conductances are within about 1% of those that a second code, our DFT code, gave by another method, and CoSi's and CuAl2's within 3%. A finer mesh moved most tested bulks' by at most about 1%. In seven films, of Cu, Ru, Mo, NiAl, MoP, CoSi and NbAs, a cutoff of 600 eV, 5 Å more vacuum, denser k-points or a finer mesh for the bands moved r²SCAN's conductance by at most 1.1%, its excess energy by 0.4% and its work function by 0.03 eV (0.7%). ", "lab_check": "The conductance hasn't been checked against measurements. The work functions missed our check, on 24 clean faces of ten elements, in films of 1.5 nm or more, against Derry, Kern and Worth's recommended values (as arXiv:1902.07811 quotes them). On average r²SCAN's were 0.28 eV (5.9%) off, PBEsol's 0.20 eV (4.2%) and RPBE's 0.41 eV (8.7%), mostly too low, where our mark was 5%. Their changes between faces were 38 to 43% off, against a mark of 35%, though about 89% had the right sign.", "results": {"r²SCAN": {"ballistic_conductance_along": {"[1-1-1]": {"in_quanta_of_2e2_over_h_per_nm_of_width": 27.2, "per_area_of_the_cross_section_per_fOhm_m2": 1.18, "the_bulk's_per_fOhm_m2": 1.2, "over_the_bulk's": 0.982, "over_the_bare_film's": 0.911, "quanta_with_the_chemical_potential_shifted_by_eV": {"-0.2": 25.0, "-0.1": 26.0, "+0.1": 27.2, "+0.2": 29.0}, "conductivity_over_the_bulk's_if_all_states_had_one_lifetime": 0.727}, "[001]": {"in_quanta_of_2e2_over_h_per_nm_of_width": 26.9, "per_area_of_the_cross_section_per_fOhm_m2": 1.17, "the_bulk's_per_fOhm_m2": 1.23, "over_the_bulk's": 0.949, "over_the_bare_film's": 0.871, "quanta_with_the_chemical_potential_shifted_by_eV": {"-0.2": 24.7, "-0.1": 25.5, "+0.1": 25.9, "+0.2": 27.1}, "conductivity_over_the_bulk's_if_all_states_had_one_lifetime": 0.735}}, "density_of_states_at_the_chemical_potential_per_eV_and_atom_of_the_conductor": 0.731, "the_bulk's_density_of_states": 0.543, "mean_of_the_two_faces'_work_functions_eV": 4.57, "adsorption_energy_eV_per_atom": -0.81}, "PBEsol": {"lengths_scaled_by": 0.992, "ballistic_conductance_along": {"[1-1-1]": {"in_quanta_of_2e2_over_h_per_nm_of_width": 28.5, "per_area_of_the_cross_section_per_fOhm_m2": 1.25, "the_bulk's_per_fOhm_m2": 1.29, "over_the_bulk's": 0.965, "over_the_bare_film's": 0.902, "quanta_with_the_chemical_potential_shifted_by_eV": {"-0.2": 26.1, "-0.1": 27.2, "+0.1": 28.5, "+0.2": 30.2}, "conductivity_over_the_bulk's_if_all_states_had_one_lifetime": 0.718}, "[001]": {"in_quanta_of_2e2_over_h_per_nm_of_width": 27.8, "per_area_of_the_cross_section_per_fOhm_m2": 1.22, "the_bulk's_per_fOhm_m2": 1.31, "over_the_bulk's": 0.928, "over_the_bare_film's": 0.863, "quanta_with_the_chemical_potential_shifted_by_eV": {"-0.2": 26.0, "-0.1": 26.8, "+0.1": 27.0, "+0.2": 28.2}, "conductivity_over_the_bulk's_if_all_states_had_one_lifetime": 0.72}}, "density_of_states_at_the_chemical_potential_per_eV_and_atom_of_the_conductor": 0.755, "the_bulk's_density_of_states": 0.584, "mean_of_the_two_faces'_work_functions_eV": 4.66, "adsorption_energy_eV_per_atom": -0.89}, "RPBE": {"lengths_scaled_by": 1.0062, "ballistic_conductance_along": {"[1-1-1]": {"in_quanta_of_2e2_over_h_per_nm_of_width": 28.3, "per_area_of_the_cross_section_per_fOhm_m2": 1.22, "the_bulk's_per_fOhm_m2": 1.22, "over_the_bulk's": 1.0, "over_the_bare_film's": 0.927, "quanta_with_the_chemical_potential_shifted_by_eV": {"-0.2": 24.8, "-0.1": 26.6, "+0.1": 28.3, "+0.2": 30.5}, "conductivity_over_the_bulk's_if_all_states_had_one_lifetime": 0.737}, "[001]": {"in_quanta_of_2e2_over_h_per_nm_of_width": 26.9, "per_area_of_the_cross_section_per_fOhm_m2": 1.16, "the_bulk's_per_fOhm_m2": 1.25, "over_the_bulk's": 0.931, "over_the_bare_film's": 0.862, "quanta_with_the_chemical_potential_shifted_by_eV": {"-0.2": 24.7, "-0.1": 25.6, "+0.1": 26.6, "+0.2": 28.4}, "conductivity_over_the_bulk's_if_all_states_had_one_lifetime": 0.714}}, "density_of_states_at_the_chemical_potential_per_eV_and_atom_of_the_conductor": 0.805, "the_bulk's_density_of_states": 0.602, "mean_of_the_two_faces'_work_functions_eV": 4.4, "adsorption_energy_eV_per_atom": -0.61}}, "agreement_on_the_conductance_per_area": {"[1-1-1]": {"range_across_methods_as_percent_of_their_mean": 5, "it_is": "within 3% of the bulk's in at least one method"}, "[001]": {"range_across_methods_as_percent_of_their_mean": 5, "it_is": "below the bulk's in every method"}}, "inside_the_film": {"about": "In r²SCAN. The shares of the conductance along [1-1-1] weigh each state by its projections on the atoms' spheres, which favour d orbitals.", "layers": 8, "spacings_of_the_top_layers_in_the_bulk_and_here_A": [[2.23, 2.165], [2.23, 2.241], [2.23, 2.233]], "the_cover": {"atoms_per_nm2": 7.1, "height_over_the_conductor's_highest_atom_A": 1.05, "bonds_within_1.25_times_its_shortest_A": {"Mo": [1.94, 2.01, 2.01]}, "percent_of_the_conductance": 0.1}, "percent_of_the_conductance_by_layer_from_the_top": [["Mo2", 17.7], ["Mo2", 9.8], ["Mo2", 10.8], ["Mo2", 10.5], ["Mo2", 10.7], ["Mo2", 10.8], ["Mo2", 10.1], ["Mo2", 19.3]]}, "structure_in_r²SCAN": {"repeat_A": [[1.821, 2.5753, 0.0], [-3.642, 2.5753, 0.0]], "currents'_directions": {"[1-1-1]": [1.0, 0.0, 0.0], "[001]": [0.577, 0.816, 0.0]}, "atoms_A": [["Mo", 0.861, 1.324, 7.597], ["Mo", -0.05, 0.036, 9.724], ["Mo", 0.861, 1.324, 11.966], ["Mo", -0.049, 0.036, 14.203], ["Mo", 0.86, 1.324, 16.429], ["Mo", -0.051, 0.037, 18.666], ["Mo", 0.867, 1.319, 20.897], ["Mo", -0.008, 0.007, 23.09], ["Mo", -0.05, 3.899, 7.595], ["Mo", -0.96, 2.611, 9.722], ["Mo", -0.049, 3.899, 11.969], ["Mo", -0.96, 2.611, 14.199], ["Mo", -0.05, 3.899, 16.433], ["Mo", -0.96, 2.611, 18.663], ["Mo", -0.048, 3.898, 20.914], ["Mo", -0.963, 2.614, 23.05], ["H", 0.349, 1.686, 24.144]]}, "run_times": ["r²SCAN relaxation of a bulk crystal, in VASP, 2 runs (1 atoms): 13 to 24 s each on 16 vCPUs (AMD EPYC).", "r²SCAN bands of a bulk crystal, in VASP (1 atoms): 185 s on 16 vCPUs (AMD EPYC).", "PBEsol relaxation of a bulk crystal, in VASP, 2 runs (1 atoms): 6 to 12 s each on 16 vCPUs (AMD EPYC).", "PBEsol bands of a bulk crystal, in VASP (1 atoms): 104 s on 16 vCPUs (AMD EPYC).", "RPBE relaxation of a bulk crystal, in VASP, 2 runs (1 atoms): 9 to 10 s each on 16 vCPUs (AMD EPYC).", "RPBE bands of a bulk crystal, in VASP (1 atoms): 79 s on 16 vCPUs (AMD EPYC).", "PBEsol relaxation of a film, in VASP, 9 runs (8 to 17 atoms): 81 to 2,354 s each on 16 vCPUs (AMD EPYC).", "r²SCAN relaxation of a film, in VASP, 2 runs (8 to 17 atoms): 647 to 2,314 s each on 16 vCPUs (AMD EPYC, Intel Xeon).", "r²SCAN single point of a film, in VASP, 5 runs (8 to 17 atoms): 338 to 4,594 s each on 16 vCPUs (AMD EPYC, Intel Xeon).", "r²SCAN bands of a film, in VASP, 2 runs (8 to 17 atoms): 948 to 3,410 s each on 16 vCPUs (AMD EPYC, Intel Xeon).", "r²SCAN single point of a bulk crystal, in VASP (1 atoms): 61 s on 16 vCPUs (AMD EPYC).", "PBEsol bands of a film, in VASP, 2 runs (8 to 17 atoms): 499 to 1,281 s each on 16 vCPUs (AMD EPYC).", "PBEsol single point of a bulk crystal, in VASP (1 atoms): 27 s on 16 vCPUs (AMD EPYC).", "RPBE bands of a film, in VASP, 2 runs (8 to 17 atoms): 478 to 1,790 s each on 16 vCPUs (AMD EPYC, Intel Xeon).", "RPBE single point of a bulk crystal, in VASP (1 atoms): 32 s on 16 vCPUs (AMD EPYC).", "PBEsol relaxation of a film, in VASP, which ended unfinished (17 atoms): 4,714 s on 16 vCPUs (AMD EPYC).", "r²SCAN relaxation of a molecule, in VASP, 2 runs (2 atoms): 26 to 31 s each on 16 vCPUs (AMD EPYC).", "r²SCAN single point of a molecule, in VASP (2 atoms): 12 s on 16 vCPUs (AMD EPYC).", "PBEsol single point of a film, in VASP (8 atoms): 159 s on 16 vCPUs (Intel Xeon).", "PBEsol relaxation of a molecule, in VASP, 2 runs (2 atoms): 6 to 11 s each on 16 vCPUs (AMD EPYC, Intel Xeon).", "PBEsol single point of a molecule, in VASP (2 atoms): 7 s on 16 vCPUs (AMD EPYC).", "RPBE single point of a film, in VASP (8 atoms): 243 s on 16 vCPUs (Intel Xeon).", "RPBE relaxation of a molecule, in VASP, 2 runs (2 atoms): 6 to 25 s each on 16 vCPUs (AMD EPYC).", "RPBE single point of a molecule, in VASP (2 atoms): 8 s on 16 vCPUs (AMD EPYC)."]}